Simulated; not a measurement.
{"film": "amorphous In–Ga–Zn oxide (In:Ga:Zn = 3:1:1)", "defect": "an oxygen vacancy", "method": "Plane-wave PAW DFT in VASP 6.6.1, with the potentials In_d, Ga_d_GW, Zn, O and H, at 450 eV, in a periodic amorphous cell of about 72 metal atoms, made self-consistent at the one k-point (¼, ¼, ¼). Each run begins with a rough one in PBEsol, which in a charged cell gives a BRMIX warning, as it starts from neutral atoms. Every run is a single point at a structure that r²SCAN relaxed in our DFT code, in a cell that a learned potential had quenched. A defect's structure is a minimum from a search about one site. It needn't be the lowest there, nor its charge the stable one. The cell has one defect for about 100 O, and a uniform background cancels any charge. Its O are matched to the perfect film's by the least movement, which also names any vacant site, and a distance from the defect is from the nearest of that site and its H. r²SCAN and LAK are meta-GGAs, and HSE06 is a screened hybrid. A hyperfine coupling, as ESR or ENDOR sees it, is between the cell's one unpaired electron and a nucleus, with the atoms at rest, scalar relativity and no spin–orbit coupling. It has an isotropic (Fermi contact) part and a dipolar one, and its principal values include both. The core's polarisation is included for O, and left out for the metals. The nuclear g-factors are 5.586 for ¹H, −0.758 for ¹⁷O, 1.231 for ¹¹⁵In, 1.344 for ⁶⁹Ga and 0.350 for ⁶⁷Zn, from PySCF's table. An atom's spin is that within its own sphere, so the atoms' spins add up to less than one, and H's small sphere holds only about 37% of a neutral H atom's. The spread is the share of the atoms over which the spin lies, by the participation ratio of their spins' sizes. The pattern's standard deviation is that in field of all the ESR lines together, resolved splittings included, from the couplings of all the cell's In, Ga and H, taken as those isotopes, over all directions, at a g of 2 and in a much greater field. It isn't one line's width, and where one nucleus gives most of it, ESR may see separate lines. In, Ga and Zn count as bonded to O within 2.65, 2.35 and 2.5 Å, and to H within 2.45, 2.2 and 2.25, and H to O within 1.3.", "film's_making": "The film is modelled by 8 cubic, periodic and stoichiometric cells of 168 atoms, with no surface and no hydrogen of their own. A learned potential cooled each from a melt, at 10 K/ps from 1,900 to 700 K, at no pressure. r²SCAN relaxed the cells to zero pressure, though a cube keeps a shear stress of about 1 GPa, and aged them: it put a vacancy (neutral, and +2) or a proton at each O, or a hydride beside each metal atom, relaxed, undid that and relaxed again, and kept any form that was over 0.04 eV lower with no O–O or metal–metal bond. A wider search can still find lower ones. A sputtered or ALD film isn't made so, and its structure may differ.", "known_errors": "Such a form is almost never the stable one, and many sites have none. Of about 2,100, 99% lay over the mean of the two neighbouring charges in HSE06, and a neutral H atom by 1.7 to 3.2 eV. In eight small radicals in r²SCAN, each element's largest principal values were on average within 3% of those of PySCF with all electrons. In another, whose spin lies in a p orbital of O, r²SCAN's isotropic part there was 50% too large, and HSE06's 4%. At a Zn with spin in its d shell, the core's term that is left out can exceed the isotropic coupling. In six defects' cells in r²SCAN, four k-points moved the largest isotropic coupling by at most 3%, though in three the gap closed, so a larger cell, which wasn't tried, might not hold the electron so. LAK's and HSE06's values are at r²SCAN's structure, and would differ at their own. No second code has repeated a film.", "lab_check": "Against the largest principal values at ten nuclei, of interstitial Zn in ZnSe, H in CaF₂, muonium in MgO and the radicals ZnH, GaO and InO, HSE06's median miss was 5%, with eight within 30%, which passes our bars of 15% and three quarters. r²SCAN's was 5%, and LAK's 6%. But the only Ga and In among them, in GaO and InO, were 46 and 68% too small in HSE06, 30 and 44% in r²SCAN, and 10 and 12% in LAK. We found no measured coupling of a vacancy, or in a film.", "series": "Hyperfine couplings: oxygen vacancies in amorphous In–Ga–Zn oxide (In:Ga:Zn = 3:1:1)", "cell": {"name": "cell 6, site 84", "atoms_with_no_defect": "In42 Ga14 Zn14 O98", "side_Å": 13.04, "film's_density_g/cm³": 6.27}, "charge": "+1", "metals_about_the_vacant_site_in_the_perfect_film": "In4", "atoms_within_4_Å_of_the_defect_or_described_below,_by_their_numbers_in_this_cell,_xyz_in_Å": "the vacant site: 0.00 0.00 0.00; In 36: -0.09 -1.00 1.84; In 22: -1.72 1.33 -0.55; O 84: -1.24 0.07 -2.19; In 16: 1.81 1.50 -1.00; In 15: -0.11 -1.76 -1.93; O 131: 2.12 1.26 0.94; O 165: 1.46 -0.04 -2.39; O 97: -0.01 2.43 -1.42; O 115: 1.33 -2.51 -0.66; O 134: -1.83 0.35 2.45; O 101: -1.83 -2.20 1.64; O 105: 1.89 -1.24 2.49; O 98: -1.54 2.99 0.85; O 136: -3.52 0.34 -0.12; O 86: -2.07 -2.57 -1.36; In 29: 0.04 1.27 -3.48; Ga 43: -0.22 3.91 -0.23", "about_this_form": ["This form is a minimum in r²SCAN, but not in HSE06. Relaxing it in HSE06 in our DFT code led to another structure, with a move of 0.7 Å. All values here, HSE06's included, are at r²SCAN's structure.", "A wider search in r²SCAN has since found a lower form at this site and charge.", "In r²SCAN this form's highest filled level lies over the conduction edge or within 0.6 eV of it, so in a larger cell the band may take its electrons."], "electrons": "one more than O²⁻, OH⁻, H⁻ and H₂ need", "spin's_spread": {"r²SCAN": 0.08, "LAK": 0.07, "HSE06": 0.061}, "atom_with_the_most_spin_in_its_sphere": {"r²SCAN": "In 36", "LAK": "In 36", "HSE06": "In 36"}, "nuclei,_which_are_any_H_and_the_atoms_with_the_most_spin_or_contact_density": [{"nucleus": "¹¹⁵In of atom 36", "neighbours": "O at 2.10, 2.12, 2.28 and 2.30 Å; nearest metal Ga at 3.22 Å", "from_the_defect_Å": 2.1, "in_the_perfect_film": "O at 2.10, 2.12, 2.14, 2.26 and 2.26 Å; nearest metal Ga at 3.19 Å", "moved_from_there_Å": 0.02, "spin_in_s,_p_and_d": {"r²SCAN": "0.078 0.044 0.008", "LAK": "0.085 0.051 0.007", "HSE06": "0.091 0.045 0.010"}, "isotropic_coupling_MHz": {"r²SCAN": 2393, "LAK": 2439, "HSE06": 2593}, "principal_values_MHz": {"r²SCAN": [2339, 2346, 2492], "LAK": [2378, 2384, 2554], "HSE06": [2536, 2541, 2704]}}, {"nucleus": "¹⁷O of atom 105", "neighbours_(and_how_many_O_each_metal_has)": "In at 2.10 Å (4 O), In at 2.24 Å (6 O), In at 2.44 Å (6 O), In at 2.46 Å (6 O)", "from_the_defect_Å": 3.37, "in_the_perfect_film": "In at 2.14 Å (5 O), In at 2.32 Å (6 O), In at 2.34 Å (6 O), In at 2.41 Å (6 O)", "moved_from_there_Å": 0.41, "spin_in_s,_p_and_d": {"r²SCAN": "0.004 0.049 0.000", "LAK": "0.004 0.053 0.000", "HSE06": "0.005 0.051 0.000"}, "isotropic_coupling_MHz": {"r²SCAN": -38.5, "LAK": -39.9, "HSE06": -40.3}, "principal_values_MHz": {"r²SCAN": [-29.1, -29.2, -57.2], "LAK": [-30.3, -30.5, -58.8], "HSE06": [-30.3, -30.5, -60.2]}}, {"nucleus": "¹¹⁵In of atom 22", "neighbours": "O at 2.11, 2.12, 2.17, 2.18 and 2.22 Å; nearest metal Ga at 3.00 Å", "from_the_defect_Å": 2.24, "in_the_perfect_film": "O at 2.13, 2.14, 2.18, 2.20, 2.22 and 2.26 Å; nearest metal Ga at 3.00 Å", "moved_from_there_Å": 0.09, "spin_in_s,_p_and_d": {"r²SCAN": "0.027 0.018 0.005", "LAK": "0.027 0.020 0.006", "HSE06": "0.030 0.019 0.006"}, "isotropic_coupling_MHz": {"r²SCAN": 822, "LAK": 748, "HSE06": 853}, "principal_values_MHz": {"r²SCAN": [798, 799, 868], "LAK": [721, 722, 801], "HSE06": [827, 828, 905]}}, {"nucleus": "¹⁷O of atom 134", "neighbours_(and_how_many_O_each_metal_has)": "Ga at 2.11 Å (5 O), In at 2.16 Å (6 O), In at 2.17 Å (6 O), In at 2.28 Å (4 O)", "from_the_defect_Å": 3.07, "in_the_perfect_film": "Ga at 2.03 Å (5 O), In at 2.14 Å (6 O), In at 2.16 Å (6 O), In at 2.26 Å (5 O)", "moved_from_there_Å": 0.09, "spin_in_s,_p_and_d": {"r²SCAN": "0.007 0.041 0.000", "LAK": "0.007 0.047 0.000", "HSE06": "0.007 0.041 0.000"}, "isotropic_coupling_MHz": {"r²SCAN": -59.4, "LAK": -61.8, "HSE06": -64.5}, "principal_values_MHz": {"r²SCAN": [-51.2, -51.5, -75.5], "LAK": [-53.1, -53.4, -79.0], "HSE06": [-55.7, -56.2, -81.5]}}, {"nucleus": "¹¹⁵In of atom 15", "neighbours": "O at 2.07, 2.07, 2.16, 2.19 and 2.37 Å; nearest metal In at 3.32 Å", "from_the_defect_Å": 2.62, "in_the_perfect_film": "O at 2.09, 2.14, 2.18, 2.19, 2.29 and 2.40 Å; nearest metal In at 3.38 Å", "moved_from_there_Å": 0.23, "spin_in_s,_p_and_d": {"r²SCAN": "0.004 0.000 0.001", "LAK": "0.003 -0.001 0.001", "HSE06": "0.005 0.001 0.001"}, "isotropic_coupling_MHz": {"r²SCAN": 135, "LAK": 95, "HSE06": 138}, "principal_values_MHz": {"r²SCAN": [133, 134, 139], "LAK": [92, 94, 99], "HSE06": [135, 136, 143]}}, {"nucleus": "¹¹⁵In of atom 16", "neighbours": "O at 1.98, 2.04, 2.09 and 2.10 Å; nearest metal In at 3.06 Å", "from_the_defect_Å": 2.56, "in_the_perfect_film": "O at 2.00, 2.10, 2.12, 2.19 and 2.23 Å; nearest metal In at 3.14 Å", "moved_from_there_Å": 0.34, "spin_in_s,_p_and_d": {"r²SCAN": "0.004 -0.001 0.000", "LAK": "0.003 -0.002 0.000", "HSE06": "0.004 0.000 0.000"}, "isotropic_coupling_MHz": {"r²SCAN": 119, "LAK": 86, "HSE06": 108}, "principal_values_MHz": {"r²SCAN": [118, 118, 121], "LAK": [85, 86, 88], "HSE06": [107, 107, 110]}}], "ESR_pattern's_standard_deviation_mT": {"whole": {"r²SCAN": 261.3, "LAK": 262.7, "HSE06": 281.5}, "without_the_nucleus_that_adds_most": {"r²SCAN": 89.1, "LAK": 79.5, "HSE06": 91.3}}, "run_times": ["r²SCAN single point with spin, and hyperfine couplings, in VASP (167 atoms): 1,663 s on 16 vCPUs (AMD EPYC).", "LAK single point with spin, and hyperfine couplings, in VASP (167 atoms): 1,468 s on 16 vCPUs (Intel Xeon).", "HSE06 single point with spin, and hyperfine couplings, in VASP (167 atoms): 3,783 s on 32 vCPUs (Intel Xeon)."]}